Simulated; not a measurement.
{"formula": "Al4Pu4O11", "space_group": "Pm", "property": "magnetic ground state among collinear orders", "method": {"name": "r²SCAN+U (U = 1 eV on Pu)", "program": "dft", "known_error": "Our tests don't give its error for the magnetic order of a compound of Np or Pu, and it can choose the wrong order, or give one to a crystal that really has none."}, "notes": ["The moments are spins alone, and a site's is that within a sphere whose radius is about 0.4 of its atom's shortest bond.", "A label such as Pu1 counts that element's sites, in the structure's order.", "The values with spin–orbit coupling rest on a further run, with no atom moved and the spins started along c. All the others leave it out. A small change in an actinide's spin doesn't show that the coupling matters little.", "The moments on plutonium are the spins alone, without the orbital moment, which opposes the spin and is usually as large or larger. The real moments on plutonium, and their order, may be quite different, or they may vanish. With five 5f electrons plutonium's real moment is about 1 μB at most, and with six it is zero, so a larger spin here doesn't mean a larger real moment."], "caution": "Some of these results are doubtful; see the notes after them.", "structure": {"cell": {"a": 5.307, "b": 7.475, "c": 5.313, "beta": 90.04}, "sites": [["Al", "2c", 0, 0.2513, 0], ["Al", "2c", 0.4995, 0.2507, 0.5008], ["Pu", "1a", 0.0094, 0, 0.5005], ["Pu", "1a", 0.5093, 0, -0.0002], ["Pu", "1b", 0.4913, 0.5, 0.0004], ["Pu", "1b", 0.9888, 0.5, 0.4997], ["O", "1a", 0.4987, 0, 0.532], ["O", "1a", 0.9946, 0, 0.9701], ["O", "1b", 0.0044, 0.5, 0.0307], ["O", "2c", 0.2222, 0.2641, 0.7217], ["O", "2c", 0.2784, 0.235, 0.223], ["O", "2c", 0.7219, 0.2663, 0.7769], ["O", "2c", 0.7763, 0.2371, 0.278]], "relaxed_in": "r²SCAN+U (U = 1 eV on Pu)", "starting_structure": "a calculated one from the Open Quantum Materials Database"}, "values": {"magnetic_order": "ferrimagnetic", "kind_of_order_is_decided_in_this_method": true, "net_moment_μB_per_formula_unit": 0.0, "site_moments_μB": {"Pu1": 4.54, "Pu2": -4.53, "Pu3": 4.54, "Pu4": -4.55}, "with_spin_orbit": {"sizes_of_spin_moments_μB": {"Pu": 4.38}}, "without_it_on_the_same_k_points": {"sizes_of_spin_moments_μB": {"Pu": 4.54}}, "list_of_orders": [{"order": "the ground state's order (spins opposed in all of the Pu1–Pu4 pairs at 3.74 Å, all of the Pu2–Pu3 pairs at 3.74 Å, all of the Pu1–Pu2 pairs at 3.75 Å, none of the Pu2–Pu4 pairs at 5.24 Å, none of the Pu1–Pu3 pairs at 5.25 Å and none at 5.35 Å)", "energy_meV_per_magnetic_atom": -5.6}, {"order": "spins opposed in half of the Pu1–Pu4 pairs at 3.74 Å, half of the Pu2–Pu3 pairs at 3.74 Å, all of the Pu1–Pu2 pairs at 3.75 Å, half of the Pu2–Pu4 pairs at 5.24 Å, half of the Pu1–Pu3 pairs at 5.25 Å and half at 5.35 Å", "energy_meV_per_magnetic_atom": -3.3}, {"order": "spins opposed in none of the Pu1–Pu4 pairs at 3.74 Å, all of the Pu2–Pu3 pairs at 3.74 Å, none of the Pu1–Pu2 pairs at 3.75 Å, none of the Pu2–Pu4 pairs at 5.24 Å, all of the Pu1–Pu3 pairs at 5.25 Å and all at 5.35 Å", "energy_meV_per_magnetic_atom": -2.3}, {"order": "parallel spins", "energy_meV_per_magnetic_atom": 0}]}, "ground_state": {"method": "r²SCAN+U", "program": "dft", "energy_above_hull_meV_per_atom": 46}, "notes_on_the_results": {"notes": ["By their coarse meshes of k-points, the list's energies can be several meV off.", "The lowest calculated mixture of competing phases rests on the fitted energy of Pu, with which that metal's compounds can be off by 1 eV for each of its atoms. Alloys and other metal-rich compounds of Pu are left out in r²SCAN+U, and one of them might lower the mixture.", "Its opposed Pu moments are equal, as in an antiferromagnet, and it counts as ferrimagnetic only because no symmetry relates their sites. Spins are opposed in all of the Pu1–Pu4 pairs at 3.74 Å and in all of the Pu2–Pu3 pairs at 3.74 Å. The pairs that O bridges at over 140° are Pu–O–Pu at 5.24 to 5.35 Å (170 to 178°), all parallel.", "This is the lowest state found from 32 collinear starts. The list's distances and energies, per Pu, are from rougher runs with fewer k-points, on the structure relaxed from parallel spins. With the full k-points, and relaxed only where that promised a gain, this state lies 5.6 meV per Pu below parallel spins. Relaxing this order promised next to no gain, so its structure is the one to which the parallel start relaxed. The list leaves out further states, from −2.1 up.", "The electrons with a U may settle in several states, and this is the lowest that a search found in this cell."]}}